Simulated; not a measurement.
{"formula": "Zr5NbFe4", "space_group": "P4/mmm", "property": "Bader charges", "method": {"name": "r²SCAN, with Bader's analysis of the density", "program": "our DFT code", "known_error": "In our tests on over 100 crystals, our DFT code's and VASP's mean charges of an element differed by 0.01 e in the median, and by about 0.3 e at most, in perchlorates, where our DFT code's match a calculation with all the electrons."}, "notes": ["Sites are numbered by element in the order of the structure's list, and are given only where an element's atoms differ by 0.05 e or more.", "A Bader charge is not an oxidation state: in a salt it's usually smaller, and in an alloy it also counts how the atoms share the space.", "Our own script averages the atoms' charges, and gives any maximum of the density on a bond between two like atoms of a non-metal or metalloid to those atoms.", "Electrons between the atoms, as in an electride, count as an atom's unless the density has a maximum there.", "The remaining notes are on the crystal's structure and ground state.", "r²SCAN puts the magnetic metals Cr, Fe and Co too low in energy beside many of their compounds, so one that has been made can seem unstable, most of all where that element is among its competing phases.", "r²SCAN can give a metal moments that are too large, or that the real one lacks, and can choose the wrong order."], "structure": {"cell": {"a": 3.212, "c": 16.572}, "sites": [["Zr", "1a", 0, 0, 0], ["Zr", "2g", 0, 0, 0.1898], ["Zr", "2g", 0, 0, 0.3797], ["Nb", "1d", 0.5, 0.5, 0.5], ["Fe", "2h", 0.5, 0.5, 0.0952], ["Fe", "2h", 0.5, 0.5, 0.2866]], "relaxed_in": "r²SCAN", "starting_structure": "a guess, made by putting other elements into a known structure and scaling its cell"}, "values": {"mean_charges_e": {"Zr": 1.13, "Nb": -0.68, "Fe": -1.25}, "charges_of_unlike_sites_e": {"Zr1": 1.22, "Zr2": 1.22, "Zr3": 1.01}, "mean_basin_volumes_Å3": {"Zr": 15.0, "Nb": 23.3, "Fe": 18.2}}, "ground_state": {"method": "r²SCAN", "program": "our DFT code", "energy_above_hull_meV_per_atom": 127, "magnetic_order": "antiferromagnetic"}, "run_times": {"this_property": ["Our DFT code, r²SCAN single point with Bader charges (20 atoms, 242 k-points, spin-polarised): 1.9 min on 16 vCPUs (AMD EPYC)."]}}